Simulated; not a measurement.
{"formula": "CoTe2", "space_group": "P-3m1", "property": "core-level binding energy in X-ray photoemission", "of": {"line": "Co 2p3/2"}, "method": {"name": "HSE06 without the valence electrons' spin–orbit coupling, with a core electron lifted to the Fermi level on one atom in a supercell of 36 atoms, and the valence electrons relaxed (ΔSCF)", "program": "dft", "known_error": "In our tests without moments, this calculation in HSE06 put 15 measured lines of elements past Ti too low by 0.4 to 2.8 eV, so only differences between one element's crystals should be set against measurements."}, "notes": ["The energies are the calculation's own, with no measured line to set their scale. In the supercell, the DFT code's search for a lower state of the electrons was off. Satellites, vibrations and surfaces are left out.", "The remaining notes are on the crystal's structure and ground state.", "A real form can lie above another if it is made at high pressure or temperature. DFT can also misrank two forms, as r²SCAN puts rutile above anatase, and hcp Co above bcc."], "values": {"binding_energy_from_the_fermi_level_eV": 776.08, "counted_from": "the Fermi level"}, "structure": {"cell": {"a": 3.748, "c": 5.542}, "sites": [["Co", "1a", 0, 0, 0], ["Te", "2d", "1/3", "2/3", 0.2382]], "relaxed_in": "r²SCAN+rVV10", "starting_structure": "a calculated one from the Materials Project"}, "ground_state": {"method": "r²SCAN+rVV10", "program": "dft", "energy_above_hull_meV_per_atom": 21, "magnetic_order": "none"}, "notes_on_the_results": {"notes": ["The same calculation in plain r²SCAN gives 780.90 eV. Part of that difference is the core's own, and alike in all of the element's crystals.", "The remaining notes are on the crystal's structure and ground state.", "The crystal lies 21 meV per atom above another structure of this formula, a measured one (COD 1011357) in space group Pnnm."]}, "run_times": {"this_property": ["HSE06 single point (3 atoms, 432 k-points): 23 s on 16 vCPUs (AMD EPYC).", "HSE06 ΔSCF core-level binding energy from a ground state and a spin-polarised core-hole run (36 atoms, 36 k-points): 2.2 h on 32 vCPUs (Intel Xeon).", "r²SCAN+rVV10 single point (3 atoms, 432 k-points): 13 s on 4 vCPUs (AMD EPYC).", "r²SCAN single point (3 atoms, 432 k-points): 12 s on 4 vCPUs (AMD EPYC).", "r²SCAN ΔSCF core-level binding energy from a ground state and a spin-polarised core-hole run (36 atoms, 36 k-points): 4.7 min on 16 vCPUs (AMD EPYC).", "Together these used 70 vCPU-hours."]}}